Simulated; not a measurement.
{"step": "AlCl3* → AlCl2* + Cl*", "covered_by": "F*, 10 in the cell, or 9.8 a nm²", "face": "IrAl(110)", "about": "Part of a network of reactions for the thermal atomic layer deposition of IrAl on itself. The slab was cut from the crystal at rev-vdW-DF2's lattice (a = 3.006 Å), and is 6.5 Å thick, with its lowest 50% of atoms held and Al and Ir outermost. In rev-vdW-DF2 it had the lowest surface energy, by only 1 to 3%, of 8 endings of 5 low-index faces that aren't polar, each in its smallest cell, at chemical potentials midway between those of the film's equilibria with its two neighbouring solids. In rev-vdW-DF2's tests of this slab with Cl, CO and an adatom, a finer k-mesh than the energies' moved an energy of adsorption by up to 0.04 eV (2.2%), a wider cell (where the site was the same) by 0.02 eV (1.0%), and more held layers by 0.08 eV (4.1%), where the percentages are of those energies' mean size.", "method": "Plane-wave PAW DFT in our DFT code. rev-vdW-DF2 made the structures and vibrations, from starts that learned potentials proposed, and r²SCAN+rVV10, optB88-vdW and RPBE are single points on those structures. optB88-vdW is close kin to rev-vdW-DF2, so their agreement shows little. RPBE has no dispersion, so it binds large fragments too weakly, to the slab and to each other. A star marks what is adsorbed. Energies are electronic, with no zero-point energy unless they say so. PET-MAD ran with D3 dispersion. The slab is Al32Ir32, with its lowest 32 atoms held, in a cell of 1.02 nm² by 25 Å, with a dipole correction. Its k-mesh is 2×2 shifted for structures and 3×3 for energies, which are extrapolated from a Gaussian smearing of 0.2 eV. Each energy had a search for lower electronic states. rev-vdW-DF2's also tested for a magnet, and the other methods have spin only where it found one. In a bond or a structure the slab's atoms are marked (s) and the layer's (l), and z is from the slab's highest atom under the layer alone. Atoms count as bonded within 1.22 times the sum of their covalent radii plus 0.1 Å, and hollows of different stacking aren't told apart. Wavenumbers are with the slab held still, so by the reduced mass the stretch of a bond to one of its atoms is too low, by up to about half where that atom is much the lighter. The layer is held still too, so the stretch of a heavy atom's bond to one of its light atoms can be several times too low. The layer's copies are spectators, and whatever the equation names is added to them. Every structure has that same count, which stay whole on the slab but are arranged anew, and its energy is taken against the layer alone, as its own search arranged it, which needn't be the lowest way. What is added can squeeze the spectators into the rest of a small cell, which can cost more than on a wide face at this coverage. Only a metal atom that is added, bare or in a complex, may bond to spectators, and not if one of its ligands is their like. Any other bond to one counts as another species, and so as another step. Whether such a layer would form, or last at a process's temperature, isn't tested here. Each reactant and product is at its lowest found, in a cell of its own with the whole layer. But AlCl3* was sought by landing the free molecule, so a lower form may lie behind a barrier. A path may pass through such a form, and the values still count from the given one.", "the_layer_alone_in_rev-vdW-DF2": {"copies_by_their_bonds": {"F to 1 Al": 4, "F to 2 Al and 1 Ir": 2, "F to 1 Al and 1 Ir": 2, "F to 2 Al": 2}, "it_rebuilds_the_face": "It moves atoms of the slab by up to about 1.5 Å."}, "search": "The learned potential PET-MAD began 18 scans and 40 guesses with the bonds half made, tried tops in 64 further arrangements of the spectators, and refined the lowest. DFT tried 3 of its lowest paths, and a lower one may exist. Moves between sites, of the spectators too, are taken to be faster than the step.", "known_errors": ["Against 15 barriers of small molecules on Ru, Rh, Ir and NiAl, derived from measurements (three are those of functionals that match molecular beams, one of them RPBE), the mean absolute error was 0.41 eV (46% of the mean size) in rev-vdW-DF2, 0.50 (55%) in r²SCAN+rVV10, 0.35 (39%) in optB88-vdW and 0.16 (18%) in RPBE. On average rev-vdW-DF2 put the 7 from the gas 0.56 eV (77%) too low, the 5 splittings on the surface 0.29 eV (31%) too low and the 3 recombinations 0.28 eV (22%) too high. In rev-vdW-DF2, 29 differences between them of over 0.2 eV (0.87 on average) were 58% off, and 86% had the right sign. So rev-vdW-DF2 missed our pass mark (0.2 eV and 25%, with differences under 50% off and 85% right in sign). RPBE met it. Trends between faces are barely tested. No measured case had a halogen, a precursor or a large ligand, or was on Mo or a silicide.", "In all 26 whole reactions that were checked against tabulated enthalpies (of metal halides, carbonyls and RuO₄), all four methods put the way from the gaseous precursor to the film too far uphill, by a mean 1.6 to 1.9 eV a molecule (47% to 57% of the mean size). Their spread doesn't show this error, and how it's shared among the steps is unknown.", "That check is of clean faces. Among spectators only two values were checked, water's binding among O on Ru and CO's barrier to burning among O on Rh (with 0.44 of a layer, against the measured 0.5), and the mean absolute error was 0.18 eV (20% of the mean size) in rev-vdW-DF2, 0.33 (37%) in r²SCAN+rVV10, 0.18 (21%) in optB88-vdW and 0.27 (30%) in RPBE. These are too few for a pass.", "A lower arrangement may exist. A fragment that is no step's reactant has seldom had such a start.", "Of 161 random states and tops on covered faces, a search twice as long from another seed found one lower by over 0.1 eV for 29 (18%), by 1.12 eV at most, and only a higher one for 25. It found one for 1 of the 2 that had none.", "In 14 random cases with no spin in the narrower cells, VASP's r²SCAN+rVV10 gave the saddles' heights over their two ends within 0.008 eV of this program's on average (1.0% of their mean size), and 0.04 eV at worst."], "outcome": "The top is a saddle that was converged on DFT's forces, with a negative curvature along its mode. DFT relaxations from its two sides gave the structures before and after it. Those could stop at 0.05 eV/Å, so either may be a shelf and no true minimum.", "top_above_the_reactants_eV": {"covered": {"rev-vdW-DF2": 0.07, "r²SCAN+rVV10": 0.08, "optB88-vdW": 0.07, "RPBE": 0.05, "range": "0.03 eV, of values near zero (0.01 eV without RPBE)"}, "clean": {"rev-vdW-DF2": 0.26, "r²SCAN+rVV10": 0.16, "optB88-vdW": 0.32, "RPBE": 0.35}}, "top_above_the_free_molecule_eV": {"covered": {"rev-vdW-DF2": -2.23, "r²SCAN+rVV10": -2.52, "optB88-vdW": -2.28, "RPBE": -0.79, "range": "1.73 eV, 88% of their mean size (0.29 eV without RPBE)", "signs": "agree"}, "clean": {"rev-vdW-DF2": -1.82, "r²SCAN+rVV10": -2.14, "optB88-vdW": -1.75, "RPBE": -0.72}}, "rise_of_the_top_from_the_clean_face_eV": {"rev-vdW-DF2": -0.41, "r²SCAN+rVV10": -0.39, "optB88-vdW": -0.52, "RPBE": -0.06, "range": "0.46 eV, 133% of their mean size (0.13 eV without RPBE)", "signs": "agree"}, "rates": {"about": "By transition-state theory, at kT/h over the highest in free energy of the top and the two sides, with no tunnelling, diffusion or count of equivalent paths. Where two fragments meet, a constant is per site, and is to be multiplied by both coverages. The adsorbate's atoms vibrate harmonically on a rigid slab, with imaginary modes and those under 50 cm⁻¹ raised to that, which understates the entropy of what is loosely bound. They leave out the layer's own vibrations and the entropy of its arrangements. The products apart have no energy here, so no rise to them is counted.", "°C": [200, 300, 400], "forward": {"rev-vdW-DF2_zero_point_change_to_the_top_eV": -0.01, "rev-vdW-DF2_prefactor_over_the_top_at_300_°C_per_s": "3.4e+12", "log10_rate_constant_per_s": {"rev-vdW-DF2": [11.8, 12.0, 12.1], "r²SCAN+rVV10": [11.7, 11.9, 12.0], "optB88-vdW": [11.9, 12.0, 12.1], "RPBE": [12.0, 12.1, 12.2], "range": [0.3, 0.2, 0.2], "range_without_RPBE": [0.2, 0.1, 0.1]}}, "from_the_gas": {"about": "Of an ideal gas that is trapped at every collision, and then either leaves or takes this step, on 15 sites a nm². It assumes a free way to where the path begins, which may be a ready hole in the layer, so the real chance may be orders of magnitude lower.", "collisions_per_site_and_s_at_10_Pa": [7000.0, 6400.0, 5900.0], "log10_chance_per_collision_if_the_way_in_is_free": {"rev-vdW-DF2": [0.0, 0.0, 0.0], "r²SCAN+rVV10": [0.0, 0.0, 0.0], "optB88-vdW": [0.0, 0.0, 0.0], "RPBE": [0.0, 0.0, -0.2], "range": [0.0, 0.0, 0.2], "range_without_RPBE": [0.0, 0.0, 0.0]}}}, "in_rev-vdW-DF2": {"apart": {"AlCl3*": "Cl to 1 Al and 1 Ir; Cl to 1 Ir; Al to a spectator's F (×2)"}, "along_the_path": {"before": {"eV_against_the_top_on_the_structures_mesh": -0.08, "parting_Al1–Cl2_Å": 2.39, "bonded": "Cl to 1 Al and 1 Ir; Cl to 1 Ir; Al to a spectator's F (×2)"}, "top": {"eV_against_the_top_on_the_structures_mesh": 0.0, "parting_Al1–Cl2_Å": 2.92, "bonded": "Cl to 2 Al and 1 Ir; Cl to 1 Ir; Al to a spectator's F (×2)"}, "after": {"eV_against_the_top_on_the_structures_mesh": -0.08, "parting_Al1–Cl2_Å": 3.6, "bonded": "Cl to 2 Al and 1 Ir; Cl to 1 Ir; Al to a spectator's F (×2)"}}, "at_the_top": {"bonds_to_the_slab_Å": {"Cl2–Al(s)": [2.46, 2.7], "Cl2–Ir(s)": [2.65], "Cl3–Ir(s)": [2.52]}, "own_bonds_Å": {"Al1–Cl3": 2.25, "Al1–Cl4": 2.08}, "bader_charge_e": 0.41, "bader_charges_e": {"Al1": 2.47, "Cl2": -0.67, "Cl3": -0.62, "Cl4": -0.76}, "work_function_eV": {"the_layer_alone": 6.62, "with_it": 6.36}, "wavenumbers_cm-1": "25i 64 88 138 142 171 194 203 256 350 427 585", "to_the_nearest_spectators_Å": ["Al1–F(l) 1.75", "Al1–F(l) 1.81", "Cl3–F(l) 2.90"], "structure_Å": "Al1 0.00 0.00 1.70; Cl2 2.61 -0.71 0.60; Cl3 -0.29 -2.12 1.01; Cl4 -0.23 -0.14 3.76; Al(s) 4.02 0.41 -1.41; Al(s) 2.25 -2.27 -1.26; Ir(s) 1.39 0.35 -1.50; Ir(s) -0.36 -2.07 -1.51; F(l) -1.25 0.58 0.62; F(l) 1.01 1.49 1.50; F(l) 1.80 -3.81 -0.08"}}, "notes": ["AlCl3* is bound differently on the clean face (Al to 1 Al and 1 Ir; Cl to 1 Ir; Cl to 1 Al), so the two faces' values are of unlike states.", "On the clean face, the saddle's mode hardly changes the reacting Al–Cl distance, so it's mainly another motion, such as a turn, a slide or an approach to the slab.", "The two faces' tops are bound in unlike ways, so their difference includes a change of path."], "doubts": ["The barrier to getting through the layer from the gas has no estimate here, and may be what limits this step.", "Some of these results are doubtful; see the notes after them."], "notes_on_the_results": {"doubts": ["AlCl3*, with the layer, moves an atom of the slab by about 1.5 Å, so it doesn't simply lie on the face as that was cut.", "In rev-vdW-DF2 2 of 8 starts of AlCl3* didn't stay as they were. The lowest of those became AlCl2* + Cl*, 0.10 eV above the given state, which may be short-lived.", "On PET-MAD 14 of 112 starts of AlCl3* broke up, so it may split where it reaches the slab, as most of those starts put it in a ready hole in the layer. Its state is only the lowest that stayed whole.", "The top, with the layer, moves an atom of the slab by about 1.49 Å, so it doesn't simply lie on the face as that was cut.", "The top is taken against the reactant's rearranged layer too."]}, "run_times": ["a search for a fragment's layers with the learned potential PET-MAD (84 atoms): 1,885 s on 16 vCPUs (AMD EPYC).", "anneals by molecular dynamics, and relaxations with a learned potential, and not DFT (74 atoms): 93 s on one shared H100.", "relaxations with a learned potential, and not DFT (74 atoms): 2 s on one shared H100.", "rev-vdW-DF2 relaxation of a slab in our DFT code, 5 runs (74 atoms): 43 to 88 s each on 16 vCPUs (AMD EPYC).", "rev-vdW-DF2 single point on a slab in our DFT code, with a search for lower electronic states, 6 runs (74 to 78 atoms): 19 to 481 s each on 16 vCPUs (AMD EPYC, Intel Xeon).", "a search for a fragment's poses with the learned potential PET-MAD (68 atoms): 515 s on 16 vCPUs (AMD EPYC).", "a search for a step's saddles with the learned potential PET-MAD, 2 runs (68 to 78 atoms): 404 to 1,045 s each on 16 vCPUs (Intel Xeon).", "a search for a fragment's poses among spectators with the learned potential PET-MAD (78 atoms): 1,189 s on 16 vCPUs (Intel Xeon).", "rev-vdW-DF2 search for a saddle and its ends in our DFT code, with the learned potential PET-MAD choosing the steps (78 atoms): 715 s on 16 vCPUs (AMD EPYC).", "r²SCAN+rVV10 single point on a slab in our DFT code, with a search for lower electronic states, 3 runs (74 to 78 atoms): 118 to 185 s each on 16 vCPUs (AMD EPYC, Intel Xeon).", "optB88-vdW single point on a slab in our DFT code, with a search for lower electronic states, 3 runs (74 to 78 atoms): 29 to 54 s each on 16 vCPUs (AMD EPYC, Intel Xeon).", "RPBE single point on a slab in our DFT code, with a search for lower electronic states, 3 runs (74 to 78 atoms): 38 to 73 s each on 16 vCPUs (Intel Xeon).", "rev-vdW-DF2 force constants of an adsorbate by finite differences in our DFT code (78 atoms): 241 s on 16 vCPUs (AMD EPYC)."]}